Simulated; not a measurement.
{"formula": "Li4ScSbO6", "space_group": "C2", "property": "orbital make-up of the electronic states", "method": {"name": "r²SCAN, with Löwdin's projections of the states", "program": "our DFT code", "known_error": "In our tests on 61 crystals, our DFT code and VASP agreed within 0.05 eV on a centre and 1 point on a share nine times in ten, but another choice of orbitals often changes a share by 10 to 60% of itself, and typically moves a centre by 0.1 eV, or by 0.3 for an early metal's d and 0.7 for a metal's p."}, "notes": ["Our DFT code projects the states on free atoms' orbitals, made orthogonal by Löwdin's method, and our own script averages over energy, so counts and shares are approximate.", "A shell's centre is the mean energy of the middle 80% of its filled states, over all its element's atoms, and its marks are the means around their 10% and 90% points. Its count includes its share of the bonds, so a formally empty shell has one too.", "What a shell has below the lowest energy that is counted, as in the 2s bands of N, O and F, is left out, so its count can be short.", "Energies are from the valence-band top, and states are counted down to −12 eV, or −17 for Sb 5s. A shell may have gaps between its marks, so its centre is a mean and needn't be a level. Weight in a distant band can pull a mark far out, and the centre too.", "The shares of the highest filled and the lowest empty state are means over any states that are degenerate with them. Those within 0.3 eV can differ, since a flatter band nearby can outweigh that state.", "The rest of the states lies in shells that aren't named, such as most elements' outer s, or in no orbital, as between the atoms. At the lowest empty state it is so large that the named shells are a poor description. Most metals' empty p shells aren't projected on, so their neighbours' counts and shares take in part of that weight.", "The d shell of Sc is wide enough to take in part of the neighbours' states, so its weight in the filled states can be too high.", "These states are calculated without spin–orbit coupling, which would split Sb 5p.", "The remaining notes are on the crystal's structure and ground state.", "The gap in r²SCAN is typically 20 to 30% too narrow, by our tests."], "values": {"filled_shells": {"Sc 3d": {"electrons_per_atom": 1.2, "centre_eV": -2.25, "lower_mark_eV": -4.4, "upper_mark_eV": -0.8}, "Sb 5s": {"electrons_per_atom": 0.7, "centre_eV": -7.03, "lower_mark_eV": -7.2, "upper_mark_eV": -6.9}, "Sb 5p": {"electrons_per_atom": 1.1, "centre_eV": -3.98, "lower_mark_eV": -4.3, "upper_mark_eV": -3.1}, "O 2p": {"electrons_per_atom": 5.2, "centre_eV": -1.64, "lower_mark_eV": -4.1, "upper_mark_eV": -0.4}}, "shares_within_0.3_eV_of_the_valence_band_top_percent": {"O 2p": 97, "Sc 3d": 1, "the rest": 2}, "shares_within_0.3_eV_of_the_conduction_band_bottom_percent": {"Sb 5s": 23, "O 2p": 22, "Sc 3d": 20, "the rest": 35}, "shares_of_the_highest_filled_state_percent": {"O 2p": 98, "Sc 3d": 1, "the rest": 1}, "shares_of_the_lowest_empty_state_percent": {"Sb 5s": 22, "O 2p": 19, "Sc 3d": 16, "the rest": 42}}, "structure": {"cell": {"a": 5.264, "b": 9.088, "c": 5.191, "beta": 110.01}, "sites": [["Li", "2a", 0, 0, 0], ["Li", "2a", 0, 0.3165, 0], ["Li", "2a", 0, 0.6467, 0], ["Li", "2b", 0, 0.1562, 0.5], ["Sc", "2b", 0, 0.8233, 0.5], ["Sb", "2b", 0, 0.4889, 0.5], ["O", "4c", 0.2255, 0.6484, 0.7364], ["O", "4c", 0.2349, 0.4849, 0.2705], ["O", "4c", 0.2422, 0.3361, 0.7334]], "relaxed_in": "r²SCAN", "starting_structure": "a calculated one from the Open Quantum Materials Database"}, "ground_state": {"method": "r²SCAN", "program": "our DFT code", "energy_above_hull_meV_per_atom": 8, "magnetic_order": "none"}, "run_times": {"this_property": ["Our DFT code, r²SCAN single point with density of states (12 atoms, 180 k-points, 2,028-point k-mesh for the density of states): 42 s on 16 vCPUs (Intel Xeon)."]}}